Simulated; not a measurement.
{"formula": "LiCa7Ge3H3", "space_group": "Pnma", "property": "point defect", "of": {"defect": "As on Ge's site", "site": ["Ge", "4c", 0.3929, 0.25, 0.4235]}, "method": {"name": "HSE06 supercell at one k-point, with the atoms held where r²SCAN left them after a search in PBEsol, and corrected for its size", "program": "VASP 6.6.1, with our DFT code for the band gap and the permittivities, and pydefect 0.10.1 for the correction"}, "notes": ["Charges from +1 to −1 were calculated, in a supercell of 112 atoms whose images lie 13.1 Å apart. There, at one mean-value k-point, away from Γ, VASP relaxed eleven defect structures with PBEsol, and then, with r²SCAN, the best at each charge that the defect held. A relaxation stops, often at its first step in the second functional, once it is predicted to gain under 4 meV more in the first or 8 meV in the second, and that gain is counted. One that runs out of steps may have up to 50 meV left. The size correction (after Kumagai and Oba) uses a static permittivity of 21 to 31 by axis. Of two sites it is on the one that is lowest at a charge of +1, by 0.36 eV in PBEsol. Its other charges were started only there, and on another site its levels may differ.", "Only the nearest neighbours are listed, so longer bonds may be left out.", "A shallow level's depth isn't the hybrid's own, since the model takes its mass and permittivity from the study in r²SCAN."], "caution": "Some of these results are doubtful; see the notes after them.", "structure": {"cell": {"a": 9.822, "b": 13.714, "c": 8.727}, "sites": [["Li", "4c", 0.135, 0.25, 0.2443], ["Ca", "4c", 0.3838, 0.25, 0.8047], ["Ca", "8d", 0.0892, 0.1101, 0.945], ["Ca", "8d", 0.1135, 0.6105, 0.6698], ["Ca", "8d", 0.1847, 0.119, 0.5457], ["Ge", "4c", 0.3929, 0.25, 0.4235], ["Ge", "8d", 0.1317, 0.5251, 0.2875], ["H", "4c", 0.0234, 0.25, 0.4597], ["H", "4c", 0.1334, 0.25, 0.748], ["H", "4c", 0.2479, 0.25, 0.0408]], "relaxed_in": "r²SCAN", "starting_structure": "a calculated one from the Materials Project"}, "values": {"host_band_gap_eV": 1.24, "stable_charges": [1, 0], "transition_levels": [{"charges": "+1/0", "above_valence_band_eV": 1.23, "below_conduction_band_eV": 0.01, "kind": "shallow donor"}]}, "ground_state": {"method": "r²SCAN", "program": "our DFT code", "energy_above_hull_meV_per_atom": 0, "magnetic_order": "none"}, "notes_on_the_results": {"notes": ["VASP then ran HSE06 on two of the defect's structures and on the perfect cell, with the atoms held. Those are the states that were stable in r²SCAN or might become so, and the hybrid hasn't tested any other charge. The valence-band top is the perfect cell's highest level, moved by r²SCAN's step from its k-point to the true top, and the gap of 1.2 eV is HSE06's by our DFT code.", "As the Fermi level rises through the gap, the defect's charge goes from +1 to 0. (+1/0) is shallow: no deeper state of its electron was found, and a hydrogen-like model with a calculated band mass of 0.55 free-electron masses binds it by roughly 0.012 eV. No negative state was found to be stable in the gap.", "Counting from the valence-band top, the study from r²SCAN's energies, in the same gap, has (+1/0) shallow, about 0.012 eV from the conduction-band bottom by a hydrogen-like model.", "At a charge of +1, it has 2 Li at 2.81 to 3.01 Å and 7 Ca at 2.95 to 3.36 Å, where Ge had 2 Li at 2.79 to 2.98 Å and 7 Ca at 2.92 to 3.33 Å.", "In HSE06 some of the charge is in a band at a charge of 0, so that state is left out.", "At a charge of −1 the extra electrons spread widely from each of the search's usual starting structures that settled in PBEsol, whose conduction band lies too low. So four distorted starting structures were relaxed again at a k-point where that band lies 0.13 eV higher. None gave a settled structure with those electrons localised in the gap. A DX centre isn't ruled out.", "These further numbers aren't settled. A state at a charge of 0 isn't counted, since some of the charge is in a band. If it is counted, then by HSE06's own states, at +1 and 0, (+1/0) lies 0.01 eV below the conduction-band bottom. The energy of so spread an electron depends on the cell. At its one k-point, the perfect crystal's lowest empty level lies 0.12 eV above the conduction-band bottom, and the electron gains up to 0.06 eV by exchange with itself.", "The remaining notes are on the crystal's structure and ground state.", "At its size, the gap in r²SCAN is typically 20 to 40% too narrow, by our tests, and can be under half the real one."], "on_the_method": {"known_error": "Twenty donors' levels were 0.13 eV from measured ones on average, but the eight deeper than 0.1 eV were 0.3 off and the worst 1.2."}}, "run_times": {"this_property": ["Our DFT code, r²SCAN single point (56 atoms, 8 k-points): 48 s on 4 vCPUs (Intel Xeon).", "Our DFT code, HSE06 single point with band energies (56 atoms, 4 k-points, bands at 1 k-point): 3.8 min on 32 vCPUs (Intel Xeon).", "Our DFT code, r²SCAN single point with band energies (56 atoms, 24 k-points, bands at 4 k-points): 18 s on 16 vCPUs (AMD EPYC).", "Our DFT code, r²SCAN DFPT Γ-point phonons, permittivity and Born charges with their ground state (56 atoms, 24 k-points, further k-points of its own for the field's response): 9.5 min on 16 vCPUs (AMD EPYC).", "pydefect, finite-size charge corrections, 11 runs: 2 to 3 s each on 4 vCPUs (AMD EPYC), summing to 24 s.", "Its runs, timed or not, include those on the perfect crystal, and the semilocal search for the defect's structures."]}}